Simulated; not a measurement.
{"formula": "K4Ru2OCl10", "space_group": "I4/mmm", "property": "band gap under pressure", "method": {"name": "r²SCAN+rVV10, from cells of slightly less and more volume with the shape and atoms relaxed, at 0 K", "program": "dft", "known_error": "In our tests of r²SCAN on nine mostly stiff crystals without moments, the gap's dE/d ln V was on average 1.0 eV from the measured one and its dE/dP 7 meV per GPa, though a soft crystal's error per GPa can be many times that."}, "caution": "Some of these results are doubtful; see the notes after them.", "structure": {"cell": {"a": 7.055, "c": 16.827}, "sites": [["K", "4c", 0, 0.5, 0], ["K", "4d", 0, 0.5, 0.25], ["Ru", "4e", 0, 0, 0.1059], ["O", "2a", 0, 0, 0], ["Cl", "4e", 0, 0, 0.2436], ["Cl", "16m", 0.2381, 0.2381, 0.114]], "relaxed_in": "r²SCAN+rVV10", "starting_structure": "a calculated one from the Materials Project"}, "values": {"gap_slope_with_pressure_meV_per_GPa": -49.4, "gap_slope_with_log_volume_eV": 1.03, "least_direct_gap_slope_with_log_volume_eV": 0.98, "hydrostatic_bulk_modulus_GPa": 20.8}, "ground_state": {"method": "r²SCAN+rVV10", "program": "dft", "energy_above_hull_meV_per_atom": 0, "band_gap_eV": 0.75, "magnetic_order": "none"}, "notes_on_the_results": {"notes": ["With 2% less and more volume (steps of 0.02 in ln V), and the shape and atoms relaxed, the pressure changes by +0.44 and −0.39 GPa, which is a bulk modulus of 20.8 GPa. Each 1% of volume changes a by 0.39% and c by 0.22%.", "The r²SCAN+rVV10 gap changes by −21 meV when squeezed and by +20 meV when stretched, so dE/d ln V is 1.03 eV and dE/dP is −49.4 meV per GPa.", "The least direct gap changes by −20 meV when squeezed and by +19 meV when stretched, so its dE/d ln V is 0.98 eV and its dE/dP is −47.1 meV per GPa.", "A slope of under 1 eV in the volume is within the method's error, so even its sign is unsure.", "The remaining notes are on the crystal's structure and ground state.", "At its size, the gap in r²SCAN+rVV10 is typically 20 to 40% too narrow, by our tests, and can be under half the real one."]}, "run_times": {"this_property": ["r²SCAN+rVV10 relaxation in a fixed cell, 7 runs (17 atoms, 147 k-points): from 9 s (1 step) to 23 s (5 steps) on 16 vCPUs (AMD EPYC), summing to 94 s.", "r²SCAN+rVV10 single point with band energies, 3 runs (17 atoms, 75 k-points, bands at 34 k-points): 8 to 11 s each on 16 vCPUs (AMD EPYC), summing to 28 s.", "Together these used 33 vCPU-minutes."]}}